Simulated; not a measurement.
{"formula": "Cr2Pd4Au3", "space_group": "C2/m", "property": "magnetic ground state among collinear orders", "method": {"name": "r²SCAN", "program": "dft", "known_error": "On metals of V to Ni other than oxides and halides in our tests, it told rightly whether a magnet has a net moment or is an antiferromagnet in 82 of 96, made strong magnets' net moments 14% too large on average, and gave moments to 13 of 22 that have no magnetic order. Its competing phases and elements may have used any of our builds. Put on one zero, their energies agreed within 0.13 meV per atom in nine of ten, but about one magnetic run in fifty ended in another state."}, "notes": ["The moments are spins alone, and a site's is that within a sphere whose radius is about 0.4 of its atom's shortest bond.", "A label such as Pd1 counts that element's sites, in the structure's order.", "The values with spin–orbit coupling rest on a further run, with no atom moved and the spins started along c. All the others leave it out.", "r²SCAN puts the magnetic metals Cr, Fe and Co too low in energy beside many of their compounds, so one that has been made can seem unstable, most of all where that element is among its competing phases.", "Plain r²SCAN's moments in the antiferromagnetic metals that we tested were about right where the measured ones are large, but 1 to 2 μB too high where those are about 2 μB or less. Plain r²SCAN also gives moments, small or large, to many metals that have no magnetic order."], "caution": "Some of these results are doubtful; see the notes after them.", "structure": {"cell": {"a": 8.855, "b": 3.981, "c": 8.43, "beta": 107.72}, "sites": [["Cr", "4i", 0.3327, 0, 0.7813], ["Pd", "4i", -0.0005, 0, 0.6708], ["Pd", "4i", 0.3325, 0, 0.1101], ["Au", "2a", 0, 0, 0], ["Au", "4i", 0.3331, 0, 0.4423]], "relaxed_in": "r²SCAN", "starting_structure": "a calculated one from the Alexandria database"}, "values": {"magnetic_order": "antiferromagnetic", "kind_of_order_is_decided_in_this_method": true, "net_moment_μB_per_formula_unit": 0.0, "site_moments_μB": {"Cr": [3.57, -3.57], "Pd1": [0.05, -0.05]}, "with_spin_orbit": {"sizes_of_spin_moments_μB": {"Cr": 3.56}}, "without_it_on_the_same_k_points": {"sizes_of_spin_moments_μB": {"Cr": 3.57}}, "list_of_orders": [{"order": "the ground state's order (spins opposed in all of the Cr–Cr pairs at 3.97 Å, all at 4.00 Å, all at 6.30 Å and all at 6.42 Å)", "energy_meV_per_magnetic_atom": -143}, {"order": "spins opposed in all of the Cr–Cr pairs at 3.97 Å, all at 4.00 Å, all at 6.30 Å and none at 6.42 Å", "energy_meV_per_magnetic_atom": -141}, {"order": "spins opposed in all of the Cr–Cr pairs at 3.97 Å, all at 4.00 Å, none at 6.30 Å and all at 6.42 Å", "energy_meV_per_magnetic_atom": -131}, {"order": "spins opposed in none of the Cr–Cr pairs at 3.97 Å, all at 4.00 Å, all at 6.30 Å and all at 6.42 Å", "energy_meV_per_magnetic_atom": -131}, {"order": "parallel spins", "energy_meV_per_magnetic_atom": 0}]}, "ground_state": {"method": "r²SCAN", "program": "dft", "energy_above_hull_meV_per_atom": 2}, "notes_on_the_results": {"notes": ["By their coarse meshes of k-points, the list's energies can be several meV off.", "Spins are opposed in all of the Cr–Cr pairs at 3.96 Å and in all at 3.98 Å.", "This is the lowest state found from 14 collinear starts. The list's distances and energies, per Cr, are from rougher runs with fewer k-points, on the structure relaxed from parallel spins. With the two compared states relaxed and with the full k-points, this state lies 147 meV per Cr below parallel spins. The list leaves out further states, from −124 up.", "By our own fit to the orders' energies, the couplings compete. So a non-collinear order, which this search leaves out, may be lower."]}}